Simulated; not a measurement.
{"material": "amorphous Zr₅₂.₅Cu₁₇.₉Ni₁₄.₆Al₁₀Ti₅", "nominal_atomic_percent": {"Al": 10.0, "Cu": 17.9, "Ni": 14.6, "Ti": 5.0, "Zr": 52.5}, "how_its_cells_were_made": "The learned potential PET-MAD-S 1.6 cooled 6 melts of about 100 atoms (starting temperature 2000 to 2300 K) at 22 to 26 K/ps, with its pressure corrected to DFT's, to 45% of their starting temperature, and then to 300 K in a few ps. VASP, in r²SCAN at one k-point, without spin, then relaxed each glass's atoms and volume at 0 K. So fast a quench leaves more disorder than a real glass has, and the composition may really crystallise or unmix.", "cells": 6, "density": {"method": "The volume that VASP's r²SCAN gave after the learned potential's quench.", "known_error": "Against 31 measured amorphous metals it was 3% high on average, and its root-mean-square error in a change was 9%.", "g_per_cm3": 6.67}, "resistivity": {"method": "Calculated by the Kubo–Greenwood formula, in r²SCAN without spin, by our plane-wave PAW DFT code, at 500 eV on a shifted 3×3×3 mesh. The formula's delta function is broadened to a half-width of 0.1 eV at 1/e of its height. The cells' conductivities are averaged over the axes and then over the cells. The structure is VASP's relaxed one, with no thermal motion, so the temperature enters only by the Fermi function. Spin–orbit coupling, localisation beyond the cell, and a real sample's impurities, voids and surfaces are left out.", "known_error": "It narrowly missed our bar on 93 measured amorphous metals with under 40% of Mn, Fe and Co. It was about 10% low on average, and the root-mean-square error of the logarithm was 26% (32% among films), against 53% for one constant. By a split made afterwards, the 71 that are based on transition metals give 21% against 28%, with 83% of clearly different pairs in the right order, where our bar is 85%. All ten that measure over 300 µΩ cm came out at 0.4 to 0.7 of that. Only one of the 93 held nitrogen, and none was a boride or phosphide of an early transition metal.", "numerical_tests": "In tests on other cells, a 4×4×4 mesh moved seven resistivities by −2 to +7%. In PBEsol, 200 atoms moved three glasses' by about 1%, and raised a better conductor's by 19%. Our own sum on VASP's matrix elements agreed within 3% in three cells, in r²SCAN and PBEsol.", "cautions": ["Some of these results are doubtful; see the notes after them."], "at_300_k_microohm_cm": 174.0, "its_standard_error_over_the_cells": 3.0, "by_cell_microohm_cm": {"1": 168.0, "2": 165.0, "3": 180.0, "4": 179.0, "5": 178.0, "6": 175.0}, "at_other_broadenings_microohm_cm": {"0.05 eV": 178.0, "0.2 eV": 172.0, "0.4 eV": 164.0}, "notes_on_the_results": {"cautions": ["In cells 2, 3, 5 and 6, the program found no broadening at which the conductivity is level at 300 K.", "Among the checked alloys that were calculated at 100 to 200 µΩ cm, one constant did as well as this method (22%), so a small difference from another such alloy may not be real."]}}, "thermal_conductivity": {"method": "The electrons' part is from the same Kubo–Greenwood sums, in r²SCAN without spin, by our plane-wave PAW DFT code. The vibrations' part is by the harmonic theory of Allen and Feldman, in r²SCAN without spin, by our plane-wave PAW DFT code. That relaxed the atoms of cells 1 and 2 again, and found the force constants by perturbation theory, at 500 eV and Γ with the levels smeared by 0.2 eV. They were interpolated to 4×4×4 wavevectors, and the theory's delta function was given a standard deviation of 0.5 meV. The structure is frozen at every temperature. Anharmonicity and the long free paths of sound waves are left out.", "known_error": "It failed our check on 17 totals from laboratories, with a root-mean-square error of the logarithm of 44%, against 42% for a guess from one resistivity for all. Without one paper's three Fe–Sn films, whose values are indirect, those are 27 and 39%. By a split made afterwards, the seven non-magnetic ones, all bulk glasses of Zr or Pd, give 9 and 15%, but are too few to judge by. The electrons' part has the resistivity's error. In five non-magnetic glasses the vibrations' part was 0.4 to 0.8 of what the measured total leaves after the Wiedemann–Franz law. Only room temperature was compared.", "total_at_300_k_w_per_m_k": 4.77, "electrons_part_at_300_k_w_per_m_k": 4.21, "their_lorenz_number_v2_per_k2": 2.44e-08, "vibrations_part_at_300_k_w_per_m_k": 0.56, "total_by_temperature_w_per_m_k": {"100 K": 1.87, "150 K": 2.63, "200 K": 3.35, "250 K": 4.06, "300 K": 4.77, "400 K": 6.2, "500 K": 7.64, "600 K": 9.1}}, "thermopower": {"method": "The same Kubo–Greenwood sums, in r²SCAN without spin, by our plane-wave PAW DFT code.", "known_error": "It isn't converged in the mesh or the broadening, and halving or doubling that flipped its sign in about a third of 270 alloys. In three papers' nine glasses, eight of them based on Ca or Ga, its sign was right, and its root-mean-square error was 4 µV/K, against 6 for guessing zero. It didn't follow their changes with composition.", "at_300_k_microvolt_per_k": 2.8, "its_standard_error_over_the_cells": 1.0, "at_other_broadenings_microvolt_per_k": {"0.05 eV": 1.9, "0.2 eV": 2.4}}, "density_of_states": {"method": "Our sums over the same levels, in r²SCAN without spin, by our plane-wave PAW DFT code, each broadened by exp(−x²/s²) with s = 0.15 eV, and counting both spins.", "known_error": "It wasn't checked against measurements. A measured Sommerfeld coefficient is larger than the bare one, by the electrons' coupling to vibrations and spins.", "at_the_fermi_level_per_ev_and_atom": 0.87, "bare_sommerfeld_coefficient_mj_per_k2_and_mole_of_atoms": 2.1, "by_depth_below_the_fermi_level_per_ev_and_atom": {"0.5 eV": 1.02, "1 eV": 0.97, "1.5 eV": 0.9, "2 eV": 1.11, "2.5 eV": 1.5, "3 eV": 1.52, "3.5 eV": 1.69, "4 eV": 1.52, "4.5 eV": 0.52, "5 eV": 0.23, "5.5 eV": 0.17, "6 eV": 0.13, "6.5 eV": 0.12, "7 eV": 0.1, "7.5 eV": 0.08, "8 eV": 0.06}}, "thermodynamics": {"method": "Our harmonic sums over the modes of cells 1 and 2, in r²SCAN without spin, by our plane-wave PAW DFT code, at constant volume and with no part for electrons or spins.", "known_error": "They weren't checked against measurements. They leave out anharmonicity, expansion, the glass transition and the configurational entropy.", "heat_capacity_j_per_g_k": {"100 K": 0.227, "150 K": 0.279, "200 K": 0.303, "250 K": 0.316, "300 K": 0.324, "400 K": 0.331, "500 K": 0.335, "600 K": 0.337}, "vibrational_entropy_at_300_k_j_per_k_and_mole_of_atoms": 35.6, "zero_point_energy_mev_per_atom": 29.2}, "run_times": ["r²SCAN ground state and Kubo–Greenwood sums in our DFT code, 6 runs (99 to 101 atoms): 334 to 382 s each on 16 vCPUs (AMD EPYC).", "r²SCAN relaxation, perturbation theory and Allen–Feldman sums in our DFT code, 2 runs (99 to 101 atoms): 1,119 to 3,139 s each on 16 vCPUs (AMD EPYC)."]}